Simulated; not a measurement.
{"formula": "Ta2NiRu", "space_group": "I4/mmm", "property": "Bader charges", "method": {"name": "r²SCAN, with Bader's analysis of the density", "program": "our DFT code", "known_error": "In our tests on over 100 crystals, our DFT code's and VASP's mean charges of an element differed by 0.01 e in the median, and by about 0.3 e at most, in perchlorates, where our DFT code's match a calculation with all the electrons."}, "notes": ["A Bader charge is not an oxidation state: in a salt it's usually smaller, and in an alloy it also counts how the atoms share the space.", "Our own script averages the atoms' charges, and gives any maximum of the density on a bond between two like atoms of a non-metal or metalloid to those atoms.", "Electrons between the atoms, as in an electride, count as an atom's unless the density has a maximum there.", "The values leave out spin–orbit coupling."], "structure": {"cell": {"a": 4.043, "c": 7.297}, "sites": [["Ta", "4d", 0, 0.5, 0.25], ["Ni", "2a", 0, 0, 0], ["Ru", "2b", 0, 0, 0.5]], "relaxed_in": "r²SCAN", "starting_structure": "a calculated one from the Alexandria database"}, "values": {"mean_charges_e": {"Ta": 0.98, "Ni": -0.7, "Ru": -1.26}, "mean_basin_volumes_Å3": {"Ta": 14.0, "Ni": 13.4, "Ru": 18.2}}, "ground_state": {"method": "r²SCAN", "program": "our DFT code", "energy_above_hull_meV_per_atom": 112, "magnetic_order": "none"}, "run_times": {"this_property": ["Our DFT code, r²SCAN single point with Bader charges (4 atoms, 3,456 k-points): 43 s on 4 vCPUs (Intel Xeon)."]}}